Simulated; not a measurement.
{"formula": "Cs3LiU2S6", "space_group": "C2/m", "property": "plasma frequency and Fermi velocity", "method": {"name": "r²SCAN+rVV10", "program": "The DFT code and BoltzTraP2 26.3.1", "known_error": "In our tests on 28 metals, its plasma frequencies missed the measured ones by 13% in the median and were mostly too high, most of all in the magnets Fe and FeSn, at 1.7 and 2.6 times the measured."}, "notes": ["BoltzTraP2 interpolated the bands from 3525 irreducible k-points. The sums over the Fermi surface are at 300 K, without spin–orbit coupling. The plasma frequency is Drude's, unscreened. All electrons are taken to have one mean free path λ, which isn't calculated. Correlations that make electrons heavier are left out.", "In reality an actinide's 5f bands are much changed by spin–orbit coupling and by correlation, which are left out, so these figures are only a rough guide wherever those bands reach the Fermi level.", "These are the figures of the magnetic order that is given, and can change much with that order.", "The remaining notes are on the crystal's structure and ground state.", "A partly filled 5f shell has several states in r²SCAN, and a calculation can end in one that is up to 0.1 eV per atom above the lowest, with another gap and another ranking of the magnetic orders.", "The ground state's moments on uranium are the spins alone, without the orbital moments that spin–orbit coupling brings. The real moments on uranium, and their order, may be quite different, or they may vanish.", "r²SCAN puts the filled 5f levels of uranium too high and the empty ones too low, which can close a gap, and then makes its magnetic order unreliable.", "The ground state's two gaps alone don't show whether spin–orbit coupling has inverted the bands.", "r²SCAN+rVV10 can give a metal moments that are too large, or that the real one lacks, and can choose the wrong order."], "caution": "Some of these results are doubtful; see the notes after them.", "values": {"plasma_frequency_eV": 0.38, "rms_fermi_velocity_1e5_m_per_s": 1.12, "resistivity_times_mean_free_path_1e-16_ohm_m2": 407, "lowest_plasma_frequency_eV": 0.07, "highest_plasma_frequency_eV": 0.55, "resistivity_times_mean_free_path_along_best_axis_1e-16_ohm_m2": 200, "resistivity_times_mean_free_path_along_worst_axis_1e-16_ohm_m2": null, "spin_polarisation_of_current_percent": 100}, "structure": {"cell": {"a": 7.056, "b": 12.256, "c": 8.313, "beta": 106.2}, "sites": [["Cs", "2a", 0, 0, 0], ["Cs", "4g", 0, 0.3423, 0], ["Li", "2d", 0, 0.5, 0.5], ["U", "4h", 0, 0.167, 0.5], ["S", "4i", 0.2114, 0, 0.6779], ["S", "8j", 0.2371, 0.3235, 0.6845]], "relaxed_in": "r²SCAN+rVV10", "starting_structure": "a calculated one from the Alexandria database"}, "ground_state": {"method": "r²SCAN+rVV10", "program": "dft", "energy_above_hull_meV_per_atom": 13, "magnetic_order": "ferromagnetic", "kind_of_order_is_decided_in_this_method": false}, "notes_on_the_results": {"notes": ["The plasma frequency is 0.55 eV along a, 0.35 along b and 0.07 normal to the ab plane, with a root mean square of 0.38.", "The resistivity times λ is 200 × 10⁻¹⁶ Ω m² along a, 446 along b and 8500 normal to the ab plane, with a harmonic mean of 407. A product of over 999 isn't given as a value, since it is only rough, and the k-mesh's noise can make it far too low.", "The mean plasma frequency is 0.38 eV for the majority spin and 0.00 eV for the minority spin, which add in squares. In these sums the two spins have 0.13 and 0.00 states per eV and atom. With one relaxation time, the current's spin polarisation is 100%, in favour of the majority spin.", "A plasma frequency under 0.2 eV may be mostly the k-mesh's noise.", "In this method it has few carriers, whose number rests on a slight overlap of the bands, so these figures are only rough.", "The remaining notes are on the crystal's structure and ground state.", "The magnetic order is undecided, since the lowest states are too close to rank with confidence.", "The ground state's bands, in r²SCAN+rVV10, touch or overlap only slightly, and that functional can close a real gap."]}, "run_times": {"this_property": ["r²SCAN+rVV10 single point with band energies, 14 runs (12 atoms, 288 k-points, spin-polarised): from 52 s (bands at 72 k-points) to 2.3 min (bands at 705 k-points) on 16 vCPUs (Intel Xeon), summing to 22 min.", "BoltzTraP2, band interpolation and Boltzmann transport, 4 runs (12 atoms, 4 bands): from 2 s (72 irreducible k-points) to 6 s (1,271 irreducible k-points) on 4 vCPUs (AMD EPYC), summing to 15 s.", "BoltzTraP2, band interpolation and Boltzmann transport (12 atoms, 4 bands, 3,525 irreducible k-points): 33 s on 32 vCPUs (AMD EPYC).", "Together these used 6.1 vCPU-hours."]}}